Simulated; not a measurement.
{"title": "AsH₃(g) → AsH₂* + H*, at two bonded surface atoms (bare Al and bare Sb) on AlSb(110)", "sort": "dissociative adsorption", "process": "epitaxy on AlSb from the vapour, or its doping, pretreatment or contamination", "equation": "AsH₃(g) → AsH₂* + H*", "surface": "AlSb(110): unreconstructed, and the face of cleavage rather than the usual one of growth. It is clean. The site is two bonded surface atoms (Al and Sb), which are bare. In the equation, * marks a group on the surface.", "molecules": ["arsine"], "series": [{"series": "dissociative adsorption, as the crystal changes (reaction: AsH₃(g) → AsH₂* + H*; face: (110); cover of the other sites: none; site: two bonded surface atoms)", "what_changes": "the crystal", "here": "AlSb, at two bonded surface atoms (bare Al and bare Sb)"}, {"series": "dissociative adsorption, as the reaction changes (crystal: AlSb; face: (110); cover of the other sites: none; at two bonded surface atoms (bare Al and bare Sb))", "what_changes": "the reaction", "here": "AsH₃(g) → AsH₂* + H*"}], "method": {"slab": "The slab has 5 atomic layers, and was built at the bulk's r²SCAN+rVV10 lattice constants. Its lowest layer is held, as is the underside's ending of H. The top's reconstruction and cover were chosen, and weren't tested against others. For this record DFT relaxed all but the 24 held atoms of the slab's 72 (Al₃₀Sb₃₀H₁₂), in a periodic cell of 13.06 by 12.32 Å at 90° (1.61 nm²) that is 25 Å high.", "dft": "Plane-wave PAW DFT in our DFT code, with a cutoff of 510 eV (around which the plane waves fade out), a 2×2 mesh of k-points shifted from Γ by 0.5 and 0.5 of a step, Gaussian smearing of 0.02 eV and a dipole correction. Each gas is one molecule in a box, at the same cutoff. Structures were converged on r²SCAN+rVV10's own forces, to 0.03 eV/Å unless a doubt says otherwise, by our optimiser, in which a learned potential only chooses the next point. Each energy is then a single point with a search for lower electronic states, magnetic ones included. The values in HSE06-D3(BJ), rev-vdW-DF2, RPBE and ωB97M-V are such single points on r²SCAN+rVV10's structures, and not those methods' own minima or saddles. RPBE has no dispersion term, so can put a state that dispersion binds, as it does a large adsorbed molecule, far too high.", "search": "Paths were searched with the potential PET-MAD (PET-MAD-S 1.6, learned from r²SCAN without spin), with D3(BJ) added. From 2 choices of reacting atoms it relaxed 99 poses with the bonds half made, tried to climb from 16 of them to saddles, and drove the bonds from 10 other starts, and found 9 paths, repeats included. The choices were of these sorts: AsH₂ goes to the Al atom and H to the Sb atom; AsH₂ goes to the Sb atom and H to the Al atom. 3 of the lowest paths were then tried in DFT. The record gives one that runs downhill from the gas if there is one, and otherwise the lowest, preferring those without side reactions. Each saddle has a negative curvature in DFT, and was followed down on both sides. A lower path, or another reaction altogether, may exist. Any barrier between the gas and the path's start wasn't searched for in DFT.", "zero_point_terms": "They are harmonic, from the vibrations of 10 atoms at and around the reacting bonds, with all the others held. Each is for r²SCAN+rVV10's own states, and needn't suit a method whose value is between others.", "warnings": "The optimiser's points go through the program's interface for dynamics, which can warn of a trajectory's energy whenever the search jumps to an unrelated structure. A real change of electronic state at a given structure shows against its single point, and is then listed as a doubt."}, "known_errors": ["This sort of step missed our check against measurements. Against 3 measured activation energies of hydrides' and HCl's sticking on Si(001) and Ge(001), with zero-point terms added and the lowest of our mechanisms for each, r²SCAN+rVV10 was off by 0.33 eV on average (98% of their mean size), and too low in each. On the same structures the error was 0.26 eV (77%) in HSE06-D3(BJ), 0.21 eV (62%) in rev-vdW-DF2, 0.19 eV (57%) in RPBE. An apparent activation energy of sticking is only a rough measure of the saddle's energy from the gas.", "In 94 random steps of this kind, a second search with two to four times the tries found a path more than 0.1 eV lower, or one with no barrier, in 6, where barriers averaged 1.0 eV. Six slower ones hadn't ended, and neither search can find a mechanism that wasn't among its routes.", "On our structures, mostly of non-metals, VASP's single points repeated 133 of r²SCAN+rVV10's barriers to 0.008 eV on average (1% of their mean size), and 159 reaction energies to 0.012 eV (1%). A finer k-mesh moved such values by under 0.01 eV on average (under 1%), and by 0.17 eV at most.", "Energies are electronic ones, extrapolated to no smearing, with no zero-point, thermal or entropy terms and no spin–orbit coupling. They hold for this slab and coverage, and the slab's size wasn't varied for this case."], "doubts": ["Some of these results are doubtful; see the notes after them."], "reacting_bonds": {"site_and_mechanism": "AsH₂ goes to the Al atom and H to the Sb atom", "bonds_to_form": ["As73–Al8", "H74–Sb4"], "bonds_to_break": ["As73–H74"]}, "outcome": "One saddle was found on the path.", "values": [{"quantity": "barrier", "definition": "The energy of the saddle less that of the adsorbed complex. The path itself starts 0.44 eV above the latter, and no barrier between those two was calculated.", "eV": {"r²SCAN+rVV10": 0.99, "HSE06-D3(BJ)": 1.1, "rev-vdW-DF2": 0.86, "RPBE": 0.88, "ωB97M-V": 1.33}, "agreement": "The slab's 4 methods with dispersion span 0.47 eV, or 47% of r²SCAN+rVV10's value.", "zero_point_term_to_add_eV": {"r²SCAN+rVV10": -0.09}}, {"quantity": "saddle's energy from the gas", "definition": "The energy of the saddle less that of the reactants apart. It's negative where the saddle lies below the gas's level.", "eV": {"r²SCAN+rVV10": 0.19, "HSE06-D3(BJ)": 0.09, "rev-vdW-DF2": 0.22, "RPBE": 0.65, "ωB97M-V": 0.52}, "agreement": "The slab's 4 methods with dispersion agree on the sign, and span 0.43 eV, or 226% of r²SCAN+rVV10's value. RPBE, without dispersion, has the same sign as r²SCAN+rVV10.", "zero_point_term_to_add_eV": {"r²SCAN+rVV10": -0.03}}, {"quantity": "reverse barrier", "definition": "The energy of the saddle less that of the path's end.", "eV": {"r²SCAN+rVV10": 0.54, "HSE06-D3(BJ)": 0.61, "rev-vdW-DF2": 0.52, "RPBE": 0.51, "ωB97M-V": 0.89}, "agreement": "The slab's 4 methods with dispersion span 0.37 eV, or 69% of r²SCAN+rVV10's value.", "zero_point_term_to_add_eV": {"r²SCAN+rVV10": -0.03}}, {"quantity": "adsorption energy", "definition": "The energy of the adsorbed complex less that of the reactants apart. It's negative where the gas binds, before it reacts. Only places near the reacting sites were searched.", "eV": {"r²SCAN+rVV10": -0.79, "HSE06-D3(BJ)": -1.0, "rev-vdW-DF2": -0.64, "RPBE": -0.22, "ωB97M-V": -0.82}, "agreement": "The slab's 4 methods with dispersion agree on the sign, and span 0.36 eV, or 46% of r²SCAN+rVV10's value. RPBE, without dispersion, has the same sign as r²SCAN+rVV10.", "zero_point_term_to_add_eV": {"r²SCAN+rVV10": 0.06}}, {"quantity": "reaction energy", "definition": "The energy of the path's end less that of the reactants apart. It's negative where the step releases energy. The product is the minimum in which this path ends, and may not be the lowest.", "eV": {"r²SCAN+rVV10": -0.35, "HSE06-D3(BJ)": -0.51, "rev-vdW-DF2": -0.3, "RPBE": 0.15, "ωB97M-V": -0.37}, "agreement": "The slab's 4 methods with dispersion agree on the sign, and span 0.21 eV, or 60% of r²SCAN+rVV10's value. RPBE, without dispersion, has the opposite sign to r²SCAN+rVV10.", "zero_point_term_to_add_eV": {"r²SCAN+rVV10": 0.0}}, {"quantity": "reaction energy to the lowest product found", "definition": "The same equation's energy, to the lowest product of a separate search over sites and conformers, which a learned potential proposed and DFT relaxed. No path to that product was calculated. This case's series take this value. Its route or site, before it relaxed: AsH₂ goes to the Sb atom and H to the Al atom. In it Sb4 is bonded to As73, Al7, Al16 and Al8; Al8 is bonded to H74, Sb5, Sb20 and Sb4; As73 is bonded to H76, H75 and Sb4; H74 is bonded to Al8.", "eV": {"r²SCAN+rVV10": -0.77, "HSE06-D3(BJ)": -0.95, "rev-vdW-DF2": -0.71, "RPBE": -0.24, "ωB97M-V": -0.81}, "agreement": "The slab's 4 methods with dispersion agree on the sign, and span 0.24 eV, or 31% of r²SCAN+rVV10's value. RPBE, without dispersion, has the same sign as r²SCAN+rVV10."}], "rate_constants": {"about": "log₁₀ of rates in s⁻¹ over one saddle at one site, by harmonic transition-state theory. Each takes its method's energies, and r²SCAN+rVV10's quantum vibrations of the atoms that the zero-point terms cover, with those under 50 cm⁻¹ raised to that. The spread is that of the methods with dispersion. It isn't the whole error, since tunnelling, other paths, anharmonic motion and the other atoms' entropy are left out. None is given where a barrier is too low for the theory, or from a molecule that the method binds by under 3kT. They haven't been checked against measurements, and aren't rates of growth or etching.", "tables": [{"of": "From the gas over the saddle. It's for a free site and an ideal gas at 1 Torr, and holds while adsorbed molecules mostly desorb again. None is given where they would mostly fill the site.", "rates": [{"celsius": 400, "log10_per_second": {"r²SCAN+rVV10": 1.1, "HSE06-D3(BJ)": 1.8, "rev-vdW-DF2": 0.9, "RPBE": -2.3, "ωB97M-V": -1.3}, "spread_in_decades": 3.1}, {"celsius": 550, "log10_per_second": {"r²SCAN+rVV10": 1.5, "HSE06-D3(BJ)": 2.1, "rev-vdW-DF2": 1.3, "RPBE": -1.4, "ωB97M-V": -0.5}, "spread_in_decades": 2.6}, {"celsius": 700, "log10_per_second": {"r²SCAN+rVV10": 1.7, "HSE06-D3(BJ)": 2.2, "rev-vdW-DF2": 1.6, "RPBE": -0.6, "ωB97M-V": 0.1}, "spread_in_decades": 2.1}]}, {"of": "From the adsorbed complex over the saddle. The molecule can desorb instead, so this doesn't rank gases by how readily they react.", "rates": [{"celsius": 400, "log10_per_second": {"r²SCAN+rVV10": 5.8, "HSE06-D3(BJ)": 4.9, "rev-vdW-DF2": 6.7, "RPBE": null, "ωB97M-V": 3.2}, "spread_in_decades": 3.5}, {"celsius": 550, "log10_per_second": {"r²SCAN+rVV10": 7.0, "HSE06-D3(BJ)": 6.3, "rev-vdW-DF2": 7.8, "RPBE": null, "ωB97M-V": 4.9}, "spread_in_decades": 2.9}, {"celsius": 700, "log10_per_second": {"r²SCAN+rVV10": 7.9, "HSE06-D3(BJ)": 7.3, "rev-vdW-DF2": 8.5, "RPBE": null, "ωB97M-V": 6.1}, "spread_in_decades": 2.4}]}, {"of": "Backwards from the path's end over the saddle.", "rates": [{"celsius": 400, "log10_per_second": {"r²SCAN+rVV10": 8.8, "HSE06-D3(BJ)": 8.3, "rev-vdW-DF2": 9.0, "RPBE": 9.0, "ωB97M-V": 6.2}, "spread_in_decades": 2.8}, {"celsius": 550, "log10_per_second": {"r²SCAN+rVV10": 9.5, "HSE06-D3(BJ)": 9.1, "rev-vdW-DF2": 9.6, "RPBE": 9.7, "ωB97M-V": 7.4}, "spread_in_decades": 2.2}, {"celsius": 700, "log10_per_second": {"r²SCAN+rVV10": 10.0, "HSE06-D3(BJ)": 9.6, "rev-vdW-DF2": 10.1, "RPBE": 10.2, "ωB97M-V": 8.2}, "spread_in_decades": 1.9}]}]}, "states": {"about": "All of these are r²SCAN+rVV10's, unless a key names another method. An atom's number is its place in the cell, and a bonded neighbour is any atom within about 1.3 times the sum of the covalent radii, which at a saddle can be a mere contact. Energies count from the surface before the step, with any arriving gas far away. An imaginary wavenumber is from DFT's curvature along a direction that the optimiser's model gave, so its size is a lower limit. Stiff vibrations are the harmonic ones above 1300 cm⁻¹, of the atoms around the reacting bonds alone. A slab's gap and edges are those of the whole thin slab at its k-points, surface states and underside included, so they aren't the material's own. Those points omit Γ, so they can overstate even the slab's gap, and serve only to compare states. Where a molecule has no bound empty level, its LUMO is a state of its box. The dipole is the whole cell's, and is positive where its positive end is on top.", "in_order": [{"state": "the surface before the step", "is": "a minimum", "bonded_neighbours_Å": {"Sb4": "Al7 2.64, Al8 2.64, Al16 2.68", "Al8": "Sb20 2.63, Sb5 2.64, Sb4 2.64"}, "bader_charges_e": {"Sb4": -1.59, "Al8": 1.65}, "gap_eV": {"r²SCAN+rVV10": 1.44, "HSE06-D3(BJ)": 1.76}, "band_edges_from_the_vacuum_eV": {"r²SCAN+rVV10": {"highest_filled": -5.35, "lowest_empty": -3.91}, "HSE06-D3(BJ)": {"highest_filled": -5.51, "lowest_empty": -3.74}}, "dipole_e_Å": 0.14}, {"state": "the arriving gas", "is": "a molecule of AsH₃", "lengths_Å": {"As73–H74": 1.52}, "stiff_vibrations_per_cm": [2189, 2204, 2204], "bonded_neighbours_Å": {"As73": "H76 1.52, H75 1.52, H74 1.52", "H74": "As73 1.52"}, "bader_charges_e": {"As73": 0.75, "H74": -0.25}, "homo_lumo_gap_eV": {"r²SCAN+rVV10": 6.79, "HSE06-D3(BJ)": 6.85}}, {"state": "the adsorbed complex", "is": "a minimum off the path, the lowest that was found with the gas whole, which may lie at another site", "energy_eV": -0.79, "lengths_Å": {"As73–H74": 1.5, "As73–Al8": 2.57, "As73–Sb4": 3.93}, "stiff_vibrations_per_cm": [2220, 2244, 2258], "bonded_neighbours_Å": {"Sb4": "Al7 2.63, Al16 2.67, Al8 2.67", "Al8": "As73 2.57, Sb20 2.65, Sb4 2.67, Sb5 2.67", "As73": "H75 1.50, H74 1.50, H76 1.50, Al8 2.57", "H74": "As73 1.50"}, "bader_charges_e": {"Sb4": -1.62, "Al8": 1.78, "As73": 0.53, "H74": -0.2, "sum over the atoms from the gas": -0.05}, "gap_eV": {"r²SCAN+rVV10": 1.49, "HSE06-D3(BJ)": 1.82}, "dipole_e_Å": 0.51}, {"state": "the path's start", "is": "a minimum", "energy_eV": -0.36, "lengths_Å": {"As73–Al8": 3.36, "H74–Sb4": 3.86, "As73–H74": 1.55}}, {"state": "the saddle", "is": "a saddle", "energy_eV": 0.19, "lengths_Å": {"As73–Al8": 2.56, "H74–Sb4": 2.06, "As73–H74": 2.09}, "angles_deg": {"H74–As73–Al8": 43, "As73–H74–Sb4": 167}, "imaginary_wavenumber_per_cm": 504, "stiff_vibrations_per_cm": [1346, 2162, 2182], "bonded_neighbours_Å": {"Sb4": "H74 2.06, Al7 2.65, Al16 2.69, Al8 2.92", "Al8": "H74 1.75, As73 2.56, Sb20 2.64, Sb5 2.64, Sb4 2.92", "As73": "H75 1.52, H76 1.52, Al8 2.56", "H74": "Al8 1.75, Sb4 2.06"}, "bader_charges_e": {"Sb4": -1.07, "Al8": 1.85, "As73": 0.17, "H74": -0.46, "sum over the atoms from the gas": -0.75}, "gap_eV": {"r²SCAN+rVV10": 1.48, "HSE06-D3(BJ)": 1.8}, "dipole_e_Å": 0.19}, {"state": "the path's end", "is": "a minimum", "energy_eV": -0.35, "lengths_Å": {"As73–Al8": 2.45, "H74–Sb4": 1.79, "As73–H74": 3.55}, "stiff_vibrations_per_cm": [1612, 2148, 2174], "bonded_neighbours_Å": {"Sb4": "H74 1.79, Al7 2.66, Al16 2.70, Al8 3.22", "Al8": "H74 1.87, As73 2.45, Sb5 2.65, Sb20 2.67, Sb4 3.22", "As73": "H75 1.52, H76 1.52, Al8 2.45", "H74": "Sb4 1.79, Al8 1.87"}, "bader_charges_e": {"Sb4": -0.71, "Al8": 1.89, "As73": -0.14, "H74": -0.53, "sum over the atoms from the gas": -1.17}, "gap_eV": {"r²SCAN+rVV10": 1.51, "HSE06-D3(BJ)": 1.83}, "dipole_e_Å": 0.08, "other_bonds_since_the_reactants": "Al8–H74 formed, and Sb4–Al8 parted"}]}, "structures": {"about": "Positions in Å of the reacting groups and the atoms that hold them, with the vacuum along +z. The slab is periodic in its plane, so two bonded atoms may be printed a cell apart. The minima and saddles are r²SCAN+rVV10's.", "the path's start": "Sb4 2.18 4.35 16.37; Sb5 6.53 4.32 16.36; Al7 0.00 5.61 15.59; Al8 4.36 5.70 15.69; Al16 2.17 3.05 14.03; Sb20 4.36 7.64 13.89; As73 5.04 7.37 18.52; H74 4.61 7.27 17.03; H75 3.90 8.35 18.76; H76 4.17 6.19 18.90", "the saddle": "Sb4 2.13 4.27 16.37; Sb5 6.53 4.25 16.38; Al7 -0.05 5.58 15.60; Al8 4.51 5.88 15.88; Al16 2.21 3.06 13.96; Sb20 4.33 7.62 13.90; As73 4.42 7.26 18.03; H74 3.19 5.90 17.02; H75 2.99 7.75 18.12; H76 4.19 6.12 19.02", "the path's end": "Sb4 2.08 4.31 16.28; Sb5 6.50 4.31 16.39; Al7 -0.13 5.60 15.56; Al8 4.67 6.22 16.15; Al16 2.13 2.97 13.94; Sb20 4.40 7.65 13.92; As73 4.22 7.42 18.24; H74 3.07 5.54 15.45; H75 2.73 7.41 17.96; H76 4.14 6.09 18.98"}, "notes_on_the_results": {"doubts": ["The path's start lies 0.44 eV above the adsorbed complex. No path up to it was converged, so a higher saddle may lie there. Or a much easier way may start from that complex."]}, "run_times": ["relaxations with the learned potential PET-MAD and D3(BJ) (72 atoms): 22 s on 8 vCPUs (AMD EPYC).", "search for the step's paths with the learned potential PET-MAD and D3(BJ) (76 atoms): 1,357 s on 16 vCPUs (AMD EPYC).", "r²SCAN+rVV10 relaxation in our DFT code, with the learned potential PET-MAD choosing the steps, 5 runs (72 to 76 atoms): 37 to 293 s each on 16 vCPUs (AMD EPYC, Intel Xeon).", "r²SCAN+rVV10 single point in our DFT code, with a search for lower electronic states, 8 runs (72 to 76 atoms): 125 to 188 s each on 16 vCPUs (AMD EPYC, Intel Xeon).", "r²SCAN+rVV10 relaxation of a molecule in our DFT code, with the learned potential PET-MAD choosing the steps (4 atoms): 14 s on 8 vCPUs (AMD EPYC).", "r²SCAN+rVV10 single point of a molecule in our DFT code, with a search for lower electronic states (4 atoms): 15 s on 8 vCPUs (AMD EPYC).", "r²SCAN+rVV10 search for saddles and their ends in our DFT code, with the learned potential PET-MAD choosing the steps (76 atoms): 2,981 s on 16 vCPUs (Intel Xeon).", "rev-vdW-DF2 single point of a molecule in our DFT code, with a search for lower electronic states (4 atoms): 11 s on 8 vCPUs (AMD EPYC).", "RPBE single point of a molecule in our DFT code, with a search for lower electronic states (4 atoms): 7 s on 8 vCPUs (AMD EPYC).", "HSE06-D3(BJ) single point of a molecule in our DFT code, with a search for lower electronic states (4 atoms): 12 s on 8 vCPUs (AMD EPYC).", "ωB97M-V single point of a molecule in our DFT code, with a search for lower electronic states (4 atoms): 36 s on 8 vCPUs (AMD EPYC).", "rev-vdW-DF2 single point in our DFT code, with a search for lower electronic states, 2 runs (72 to 76 atoms): 172 to 225 s each on 16 vCPUs (Intel Xeon).", "RPBE single point in our DFT code, with a search for lower electronic states, 2 runs (72 to 76 atoms): 71 to 97 s each on 16 vCPUs (Intel Xeon).", "HSE06-D3(BJ) single point in our DFT code, with a search for lower electronic states, 2 runs (72 to 76 atoms): 22 to 33 s each on one H100.", "ωB97M-V single point in our DFT code, with a search for lower electronic states, 2 runs (72 to 76 atoms): 57 to 61 s each on one H100.", "rev-vdW-DF2 single points on 3 structures in our DFT code, with a search for lower electronic states (76 atoms): 279 s on 16 vCPUs (Intel Xeon).", "RPBE single points on 3 structures in our DFT code, with a search for lower electronic states (76 atoms): 299 s on 16 vCPUs (Intel Xeon).", "HSE06-D3(BJ) single points on 3 structures in our DFT code, with a search for lower electronic states (76 atoms): 61 s on one H100.", "ωB97M-V single points on 3 structures in our DFT code, with a search for lower electronic states (76 atoms): 181 s on one H100.", "r²SCAN+rVV10 force constants by finite differences in our DFT code, 4 runs (72 to 76 atoms): 450 to 1,799 s each on 16 vCPUs (AMD EPYC, Intel Xeon).", "r²SCAN+rVV10 force constants by finite differences in our DFT code (4 atoms): 38 s on 8 vCPUs (AMD EPYC).", "search for the lowest product with the learned potential PET-MAD and D3(BJ) (76 atoms): 286 s on 16 vCPUs (AMD EPYC)."]}